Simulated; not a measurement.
{"formula": "Ni13Zn3", "space_group": "Amm2", "property": "orbital make-up of the electronic states", "method": {"name": "r²SCAN, with Löwdin's projections of the states", "program": "our DFT code", "known_error": "In our tests on 61 crystals, our DFT code and VASP agreed within 0.05 eV on a centre and 1 point on a share nine times in ten, but another choice of orbitals often changes a share by 10 to 60% of itself, and typically moves a centre by 0.1 eV, or by 0.3 for an early metal's d and 0.7 for a metal's p."}, "notes": ["Our DFT code projects the states on free atoms' orbitals, made orthogonal by Löwdin's method, and our own script averages over energy, so counts and shares are approximate.", "A shell's centre is the mean energy of the middle 80% of its filled states, over all its element's atoms, and its marks are the means around their 10% and 90% points. Its count includes its share of the bonds, so a formally empty shell has one too.", "In our tests against measurement (in arXiv:1505.05245 and arXiv:2007.11150), r²SCAN put the d states of Zn and Cd 1.6 to 3.2 eV too high.", "Energies are from the Fermi level, and states are counted down to −12 eV, or −17 for Zn 3d. A shell may have gaps between its marks, so its centre is a mean and needn't be a level. Weight in a distant band can pull a mark far out, and the centre too.", "Densities of states are of both spins, and are converged to about 5%, except beside narrow peaks and in dips. Those at the Fermi level are averaged over about 0.1 eV, so beside a steep edge they take in its tail.", "The rest of the states lies in shells that aren't named, such as most elements' outer s, or in no orbital, as between the atoms. Most metals' empty p shells aren't projected on, so their neighbours' counts and shares take in part of that weight.", "The remaining notes are on the crystal's structure and ground state.", "r²SCAN can give a metal moments that are too large, or that the real one lacks, and can choose the wrong order."], "values": {"filled_shells": {"Ni 3d": {"electrons_per_atom": 8.9, "centre_eV": -2.07, "lower_mark_eV": -4.0, "upper_mark_eV": -0.6}, "Zn 3d": {"electrons_per_atom": 10.0, "centre_eV": -7.43, "lower_mark_eV": -7.8, "upper_mark_eV": -6.7}}, "states_at_the_fermi_level_per_eV_per_atom": 1.02, "mean_states_per_eV_per_atom_in_ranges_from_the_fermi_level": {"−1.5 to 0 eV": 1.88, "−0.3 to 0 eV": 1.04, "0 to 0.3 eV": 0.89, "0 to 1.5 eV": 0.53}, "shares_at_the_fermi_level_percent": {"Ni 3d": 89, "the rest": 11}, "states_at_the_fermi_level_per_eV_per_atom_of_its_element": {"Ni 3d": 1.12, "Zn 3d": 0.018}}, "structure": {"cell": {"a": 7.078, "b": 6.962, "c": 7.079}, "sites": [["Ni", "2a", 0, 0, 0], ["Ni", "2a", 0, 0, 0.4892], ["Ni", "2b", 0.5, 0, 0.003], ["Ni", "4c", 0.2473, 0, 0.2439], ["Ni", "4d", 0, 0.2463, 0.2463], ["Ni", "4e", 0.5, 0.2492, 0.2431], ["Ni", "8f", 0.247, 0.2486, 0.9962], ["Zn", "2b", 0.5, 0, 0.488], ["Zn", "4c", 0.2463, 0, 0.7486]], "relaxed_in": "r²SCAN", "starting_structure": "a calculated one from the Alexandria database"}, "ground_state": {"method": "r²SCAN", "program": "our DFT code", "energy_above_hull_meV_per_atom": 29, "magnetic_order": "ferromagnetic"}, "notes_on_the_results": {"notes": ["Within 1.5 eV of the Fermi level the density of states, per eV and atom and averaged over about 0.1 eV, is highest (2.75) at −0.95 eV. Within 1.5 eV of the Fermi level it is lowest (0.29) at +1.15 eV."]}, "run_times": {"this_property": ["Our DFT code, r²SCAN single point with density of states (16 atoms, 245 k-points, 1,690-point k-mesh for the density of states, spin-polarised): 3.6 min on 16 vCPUs (AMD EPYC)."]}}